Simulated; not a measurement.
{"formula": "AgZnPS4", "space_group": "Pna2_1", "property": "point defect", "of": {"defect": "S vacancy", "site": ["S", "4a", 0.168, 0.9465, 0.8549]}, "method": {"name": "r²SCAN supercell at one k-point, searched from several starting structures in PBEsol, corrected for its size, and set against HSE06's band edges", "program": "VASP 6.6.1, with our DFT code for the band edges and the permittivity, and pydefect 0.10.1 for the correction", "known_error": "Seven anion vacancies' levels were 0.6 eV from measured ones on average; formation energies were 0.5 eV off for Schottky and Frenkel pairs, nearly all in halides, and a like calculation of neutral oxygen vacancies was 0.8 eV off."}, "notes": ["The remaining notes are on the crystal's structure and ground state.", "r²SCAN puts Cu's and Ag's filled d levels too high, so such a compound's gap is typically 0.6 to 1.1 eV too narrow, and can close."], "caution": "Some of these results are doubtful; see the notes after them.", "structure": {"cell": {"a": 12.589, "b": 7.609, "c": 6.117}, "sites": [["Ag", "4a", 0.0731, 0.2195, 0], ["Zn", "4a", 0.1589, 0.4846, 0.4966], ["P", "4a", 0.0952, 0.7314, 0.9945], ["S", "4a", 0.0624, 0.2326, 0.4133], ["S", "4a", 0.113, 0.7482, 0.3295], ["S", "4a", 0.168, 0.9465, 0.8549], ["S", "4a", 0.1696, 0.5099, 0.881]], "relaxed_in": "r²SCAN", "starting_structure": "a measured one from the Crystallography Open Database"}, "values": {"host_band_gap_eV": 3.4, "stable_charges": [2, 1, 0], "further_charges_may_be_stable": true, "transition_levels": [{"charges": "+2/+1", "above_valence_band_eV": 0.59, "below_conduction_band_eV": 2.8}, {"charges": "+1/0", "above_valence_band_eV": 0.84, "below_conduction_band_eV": 2.56}], "formation_energy_with_fermi_level_at_valence_band_top_eV": {"+2": 0.12, "+1": 0.72, "0": 1.55}, "formation_energy_with_fermi_level_in_mid_gap_eV": 1.55, "growth_for_these_energies": {"favours_the_defect": "most", "chemical_potentials_from_elements_at_0_K_eV": {"S": -0.31}, "in_equilibrium_with": ["solid ZnS from the Materials Project", "solid Ag₂ZnP₂S₆ from the Materials Project"]}, "opposite_growth": {"chemical_potentials_from_elements_at_0_K_eV": {"S": 0.0}, "in_equilibrium_with": ["elemental S"], "adds_to_formation_energy_eV": 0.31}, "unpaired_electrons": {"+2": 0, "+1": 1, "0": 0}, "capture_of_a_carrier": {"charge_before": 1, "captures": "electron", "zero_phonon_line_eV": 2.56, "relaxation_energy_eV": 0.93, "mean_phonon_energy_meV": 30, "huang_rhys_factor": null, "classical_barrier_to_nonradiative_capture_eV": 0.71, "emission_peak_if_radiative_eV": 1.63, "emission_width_at_300_K_eV": 0.54}}, "ground_state": {"method": "r²SCAN", "program": "our DFT code", "energy_above_hull_meV_per_atom": 0, "magnetic_order": "none"}, "notes_on_the_results": {"notes": ["Charges from +2 to 0 were calculated, in a supercell of 56 atoms whose images lie 9.8 Å apart. There, at one mean-value k-point, away from Γ, VASP relaxed nine defect structures with PBEsol, and then, with r²SCAN, the best at each charge that the defect held. A relaxation stops, often at its first step in the second functional, once it is predicted to gain under 4 meV more in the first or 8 meV in the second, and that gain is counted. One that runs out of steps may have up to 50 meV left. The size correction (after Kumagai and Oba) uses a static permittivity of 8.4 to 8.7 by axis. Of three sites it is on the one that is lowest at a charge of +2, by 0.23 and 0.39 eV in PBEsol. Its other charges were started only there, and on another site its levels may differ. Of the four sites that S has, only three were calculated.", "Aligned by the mean electrostatic potential, HSE06's valence-band top lies 0.48 eV below r²SCAN's, and its conduction-band bottom 0.27 eV above r²SCAN's, whose gap is 2.64 eV with the supercell's settings. Unless it is said below, a deep level stays put while those edges move, so its depth changes by that edge's shift.", "At a charge of +2, its nearest P (at first 2.06 Å away) moves about 0.6 Å outwards, and its nearest Zn (at first 2.36 Å away) moves about 0.75 Å outwards. At a charge of +1, with one unpaired electron and 73% of the atoms' spin on one P, two S and one Ag, one P atom nearby moves 1.1 Å away from the site, and then has 3 S at 2.05 Å. At a charge of 0, its nearest P (at first 2.06 Å away) moves about 0.3 Å inwards, and its nearest Zn (at first 2.36 Å away) moves about 0.65 Å outwards.", "At a charge of +1 the defect can capture an electron from the conduction-band bottom, which frees 2.56 eV. The atoms then move, by 8.9 amu^½ Å in mass-weighted distance, and give 0.93 eV to phonons, so the emission peaks at 1.63 eV. Of that relaxation, 0.08 eV is the correction for the cell's size, mostly for the ions' polarisation beyond it. The motion and its forces are only those within the cell. By the forces that set off that motion, the phonons' mean energy is 30 meV, and so the Huang–Rhys factor is 31. That makes the band 0.39 eV wide at half its height in the cold, and 0.54 eV at 300 K. The two states' parabolas cross 0.71 eV up, which is the classical barrier to capture without light. Any error in HSE06's gap passes into these energies. Stiff modes rule the phonons' mean energy, and far softer ones the atoms' motion, so that Huang–Rhys factor can't be trusted. The electron is taken from its band's edge, though by this method it first traps itself in this crystal, by 0.32 eV, which would lower the zero-phonon line by as much. In our tests in GaN, this method's emission peaks were 0.15 to 0.9 eV too low.", "No run was made at a negative charge, since the search stops where PBEsol shows no level of the defect's own for more electrons, so such a state isn't ruled out.", "These further numbers aren't settled. At a charge of +1 the search for a trapped electron found one that is bound by 2.82 eV, but only 19% of it lies on its leading atom. The distortion that traps the electron costs 0.41 eV, so that its light would peak at 0.17 eV.", "With the Fermi level at the conduction-band bottom, Zn on S's site and a distant vacancy of Zn together cost 4.3 eV less, so there this vacancy may turn into such a pair. A separate search, for the crystal's doping limits, found this defect lower, with a formation energy at the valence-band top of 4.38 eV at a charge of −1 and 6.80 eV at −2, though perhaps on another site. So a stable charge or a level may be missing or wrong here.", "Only the nearest neighbours are listed, so longer bonds may be left out. HSE06 often makes so wide a gap too narrow, by a few tenths of an eV or, in the widest, by over 2 eV, so levels may lie further from one edge or both than is given, and one just inside the true gap may be missed. The edges' error also passes into the formation energies of charged states, and of those with a shallow or localised carrier."]}, "run_times": {"this_property": ["Our DFT code, r²SCAN single point (28 atoms, 18 k-points): 26 s on 4 vCPUs (AMD EPYC).", "Our DFT code, HSE06 single point with band energies (28 atoms, 18 k-points, bands at 5 k-points): 3.5 min on 32 vCPUs (AMD EPYC).", "Our DFT code, r²SCAN single point with band energies (28 atoms, 32 k-points, bands at 4 k-points): 37 s on 4 vCPUs (AMD EPYC).", "Our DFT code, r²SCAN DFPT Γ-point phonons, permittivity and Born charges with their ground state (28 atoms, 36 k-points, further k-points of its own for the field's response): 5.1 min on 16 vCPUs (AMD EPYC).", "pydefect, finite-size charge corrections, 15 runs: 2 to 4 s each on 4 vCPUs (AMD EPYC), summing to 39 s.", "Its runs, timed or not, include those on the perfect crystal, and any on an element, but not those behind its hull of competing phases."]}}